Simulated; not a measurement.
{"formula": "SrTeSe2", "space_group": "Pm", "property": "spin–orbit splittings at the band edges", "method": {"name": "r²SCAN with spin–orbit coupling", "program": "dft", "known_error": "In our tests on 11 semiconductors with no atom heavier than tellurium, r²SCAN's split-off energies were typically 5% under the measured ones (in Carrier and Wei, arXiv:cond-mat/0403409), while its gaps are usually too narrow, and its spin splittings have had only one test against measurement (Sakano et al., arXiv:1205.3005)."}, "notes": ["The bands, and so the gap, were made self-consistent with spin–orbit coupling, with no atom moved.", "Coordinates of k are in the reciprocal axes of the conventional cell.", "The remaining notes are on the crystal's structure and ground state.", "Without spin–orbit coupling, a narrow gap in r²SCAN+rVV10 of a compound of Sb, Te, Hg or Tl can be too wide as well as too narrow."], "caution": "The crystal's structure or ground state is in some doubt; see the notes after the results.", "values": {"r²SCAN_gap_without_the_coupling_eV": 0.95, "r²SCAN_gap_with_the_coupling_eV": 0.86, "valence_top_at": "near k = (0, 0.17, 0.5)", "conduction_bottom_at": "near k = (0, 0.17, 0)", "valence_spin_splitting_meV": 48, "conduction_spin_splitting_meV": 120}, "structure": {"cell": {"a": 4.335, "b": 7.756, "c": 7.356, "beta": 95.55}, "sites": [["Sr", "1a", 0, 0, 0], ["Sr", "1b", 0.0486, 0.5, 0.321], ["Te", "1a", 0.4079, 0, 0.6142], ["Te", "1b", 0.3525, 0.5, 0.9188], ["Se", "2c", 0.0202, 0.2508, 0.6583], ["Se", "2c", 0.5306, 0.2515, 0.1631]], "relaxed_in": "r²SCAN+rVV10", "starting_structure": "a calculated one from the Alexandria database"}, "ground_state": {"method": "r²SCAN+rVV10", "program": "dft", "energy_above_hull_meV_per_atom": 62, "magnetic_order": "none"}, "notes_on_the_results": {"notes": ["Without the coupling, neither edge is a threefold level that lies clear of the other bands, so no split-off energy is given.", "Spins at the valence edge: the band's two branches lie 48 meV apart. The edge lies 0.135 Å⁻¹ from the zone-boundary point k = (0, 0, 0.5), where time reversal makes them meet, and 40 meV higher than the band there. The mean of the two branches is higher at the edge too, and without the coupling the edge already lies 0.14 Å⁻¹ from that point. So it has been moved by something besides the splitting, and no linear coefficient describes it. Close to that point the band's branches part by 2αk, with α of 0.26 eV Å along [0 1 0], 0.15 roughly along [3 0 −1], and next to nothing at right angles to both, which doesn't count as the edge's.", "Spins at the conduction edge: the band's two branches lie 124 meV apart. The edge lies 0.135 Å⁻¹ from Γ, where time reversal makes them meet, and 96 meV lower than the band there. The mean of the two branches is lower at the edge too, and without the coupling the edge already lies 0.13 Å⁻¹ from Γ. So it has been moved by something besides the splitting, and no linear coefficient describes it. Close to Γ the band's branches part by 2αk, with α of 0.79 eV Å along [0 1 0], 0.09 along [1 0 1], and next to nothing at right angles to both, which doesn't count as the edge's.", "The remaining notes are on the crystal's structure and ground state.", "The crystal's relaxation moved far from the starting structure.", "The crystal's relaxation began in space group P1 with 8 atoms in the primitive cell, and ended within 0.03 Å of the higher symmetry of space group Pm."]}, "run_times": {"this_property": ["r²SCAN single point (8 atoms, 48 k-points): 14 s on 4 vCPUs (Intel Xeon).", "r²SCAN single point (8 atoms, 168 k-points): 25 s on 16 vCPUs (Intel Xeon).", "r²SCAN single point with band energies, 2 runs (8 atoms, 48 k-points): 19 s (bands at 142 k-points) and 20 s (bands at 90 k-points) on 16 vCPUs (Intel Xeon).", "r²SCAN single point with band energies, 3 runs (8 atoms, 48 k-points): from 29 s (bands at 15 k-points) to 53 s (bands at 60 k-points) on 4 vCPUs (Intel Xeon), summing to 1.9 min.", "r²SCAN+SOC single point with band energies (8 atoms, 48 k-points, with a search for the band edges over many further k-points): 79 s on 16 vCPUs (Intel Xeon).", "Together these used 47 vCPU-minutes."]}}